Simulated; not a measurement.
{"material": "amorphous Nb₂O₅", "defect": "Ge in place of Nb", "method": "These results are calculated by density functional theory, in the hybrid HSE06 unless a key names another functional. The film is modelled by 6 periodic cells, with no surface, which were chosen from 8 for a low energy and a wide gap. First the learned potential PET-MAD-S 1.6 quenched them from the melt at about 60 K/ps, with springs to keep hot anions from pairing. r²SCAN then aged each by keeping whichever of over 100 local disturbances lowered it, and r²SCAN+rVV10 relaxed it to zero stress. Plain r²SCAN then relaxed its atoms once more. Each site is a random Nb atom of a cell. The film only relaxes about the defect, and isn't melted or annealed with it, so an impurity that was there during growth may be bonded otherwise. Our plane-wave PAW DFT code relaxed each charge at fixed volume and spin, first in r²SCAN (500 eV) from distorted starts and from the neighbouring charges' structures, and then in HSE06 (450 eV) from the best of those, at Γ. Spin–orbit coupling and zero-point motion are left out. Charged cells have Kumagai and Oba's correction, and vertical levels that of Gake et al., both in our own code, with the film's dielectric constants from perturbation theory in r²SCAN, at Γ in one to three of its cells.", "known_error": "In our tests, mostly on vacancies, H and main-group guests in oxides and nitrides, a site's thermodynamic level in HSE06 moved by 0.05 eV in VASP at the same structures (root mean square), by 0.2 in a cell four times as large, and by 0.2 with 60% more starts, which moved a mean of six sites by 0.1. Most hardly moved, and a few by 1 eV or more. Those starts moved HSE06's vertical levels by 0.4 eV, and formation energies in both HSE06 and r²SCAN by 0.2, apart from two sites in Si₃N₄. Where we compared them, HSE06's gaps of such cells lay from about 1.5 eV under measured ones (SiO₂ and AlN) to about 1 over (Nb₂O₅), so whether a level near an edge is in a real film's gap isn't settled.", "check_against_measurements": "In HSE06, eleven vertical levels in amorphous oxides were 0.9 eV from measured absorption, photoemission and detrapping energies (root mean square), which misses our bar of 0.6, though an absorption also has the attraction that these leave out. The error in a change was 1.2 eV, against 2.1 for predicting none. HSE06's thermodynamic levels in two silicate glasses failed against redox potentials in melts: under 80% of pairs were in order, and changes were worse than predicting none. A melt compensates each charge and these cells don't, and the errors follow the defect's charge, by about 1 eV for each unit.", "warnings": ["Some of these results are doubtful; see the notes after them."], "definitions": "A level is the Fermi level at which two relaxed charges are equal in energy, whatever barrier lies between them. A vertical level keeps the atoms of its first charge, and has no attraction between electron and hole. Each method's edges are its own highest filled and lowest empty levels of the same cell with nothing added. They can be tail states, and they and the film's own traps can lie on the miscoordinated atoms that a fast quench leaves. U is the level at which a charge gains an electron less that at which it loses one. It is given only at sites where every carrier is on or beside the defect, and the spin on the Ge changes in both steps with no bond between anions made or broken, so its mean needn't be the difference of the mean levels. A carrier counts as spread if under about half of it lies in a sphere of 15 atoms' volume. So small a cell can't hold a shallow, hydrogen-like state. A state with no unpaired electron is spin-restricted. Each method has its own state of each charge, which is the lowest that it found, except that one with a spread carrier has to be 0.7 eV lower to count, and one with a carrier trapped elsewhere 0.5 eV. Charges that weren't tried can be lower, as the film itself can trap further carriers. A bond is any contact within 0.45 Å of the covalent radii's sum that no third atom bridges at over 80°. Formation energies have the Fermi level at the method's own valence edge, and exchange atoms with Ge and bcc Nb. They leave out what the glass itself gained, where undoing the defect shows a gain. If the Ge held all the change, its formal valence would be the charge plus 5.", "charges_tried": ["0", "−1", "−2", "−3"], "sites": 6, "levels": [{"charges": "0/−1", "above_valence_edge_in_hse06_ev": {"mean": 1.14, "standard_deviation": 0.24, "sites": 6}, "below_conduction_edge_in_hse06_ev": {"mean": 3.17, "standard_deviation": 0.27, "sites": 6}, "above_valence_edge_by_site_in_hse06_ev": [1.08, 1.23, 1.0, 1.18, 1.54, 0.82], "above_valence_edge_where_all_carriers_are_on_or_beside_the_defect_in_hse06_ev": {"mean": 1.03, "standard_deviation": 0.17, "sites": 4}, "above_valence_edge_in_r2scan_ev": {"mean": 0.36, "standard_deviation": 0.26, "sites": 6}, "notes_on_hse06": ["At 4 of the 6 sites the spin changes on the atoms beside the Ge, and hardly on the Ge itself.", "At 2 of the 6 sites a carrier lies mainly on the film's atoms beyond the defect's first neighbours at charge 0, in a trap that the film has anyway or that the defect made."]}, {"charges": "−1/−2", "above_valence_edge_in_hse06_ev": {"mean": 3.95, "standard_deviation": 0.15, "sites": 6}, "below_conduction_edge_in_hse06_ev": {"mean": 0.37, "standard_deviation": 0.11, "sites": 6}, "above_valence_edge_by_site_in_hse06_ev": [3.77, 3.92, 4.14, 4.11, 3.83, 3.92], "above_valence_edge_in_r2scan_ev": {"mean": 3.17, "standard_deviation": 0.1, "sites": 6}, "notes_on_hse06": ["At all 6 sites a carrier lies mainly on the film's atoms beyond the defect's first neighbours at charge −2, in a trap that the film has anyway or that the defect made."]}, {"charges": "−2/−3", "above_valence_edge_in_hse06_ev": {"mean": 3.8, "standard_deviation": 0.48, "sites": 6}, "below_conduction_edge_in_hse06_ev": {"mean": 0.51, "standard_deviation": 0.44, "sites": 6}, "above_valence_edge_by_site_in_hse06_ev": [4.0, 3.23, 4.25, 3.17, 4.14, 4.04], "above_valence_edge_in_r2scan_ev": {"mean": 3.03, "standard_deviation": 0.5, "sites": 6}, "notes_on_hse06": ["At 5 of the 6 sites a carrier lies mainly on the film's atoms beyond the defect's first neighbours at charge −2, in a trap that the film has anyway or that the defect made.", "At 1 of the 6 sites a carrier lies mainly on the film's atoms beyond the defect's first neighbours at charge −2 and −3, in a trap that the film has anyway or that the defect made."]}, {"charges": "−1/−3", "above_valence_edge_in_hse06_ev": {"mean": 3.88, "standard_deviation": 0.23, "sites": 6}, "below_conduction_edge_in_hse06_ev": {"mean": 0.44, "standard_deviation": 0.18, "sites": 6}, "above_valence_edge_by_site_in_hse06_ev": [3.88, 3.57, 4.19, 3.64, 3.98, 3.98], "above_valence_edge_where_all_carriers_are_on_or_beside_the_defect_in_hse06_ev": {"mean": 3.87, "standard_deviation": 0.26, "sites": 5}, "above_valence_edge_in_r2scan_ev": {"mean": 3.1, "standard_deviation": 0.26, "sites": 6}, "notes_on_hse06": ["At 1 of the 6 sites a carrier lies mainly on the film's atoms beyond the defect's first neighbours at charge −3, in a trap that the film has anyway or that the defect made."]}], "vertical_levels": [{"from_charge": "0", "to_charge": "−1", "above_valence_edge_in_hse06_ev": {"mean": 2.96, "standard_deviation": 0.2, "sites": 4}, "below_conduction_edge_in_hse06_ev": {"mean": 1.35, "standard_deviation": 0.28, "sites": 4}, "above_valence_edge_by_site_in_hse06_ev": [3.03, 3.21, 2.83, null, null, 2.76], "notes_on_hse06": ["At 2 of the 6 sites there is no value, as a carrier lay away from the defect, the orbital nearest the gap wasn't the defect's, the changed state wasn't found on it, or a calculation failed. The mean leaves such sites out."]}, {"from_charge": "−3", "to_charge": "−2", "above_valence_edge_in_hse06_ev": {"mean": 1.36, "standard_deviation": 0.43, "sites": 5}, "below_conduction_edge_in_hse06_ev": {"mean": 2.97, "standard_deviation": 0.38, "sites": 5}, "above_valence_edge_by_site_in_hse06_ev": [null, 0.63, 1.56, 1.34, 1.73, 1.56], "notes_on_hse06": ["At 1 of the 6 sites there is no value, as a carrier lay away from the defect, the orbital nearest the gap wasn't the defect's, the changed state wasn't found on it, or a calculation failed. The mean leaves such sites out."]}], "states_in_hse06": [{"charge": "0", "sites_by_where_its_carriers_lie": {"on or beside the defect": 4, "some trapped elsewhere in the film": 2}, "sites_where_it_is_the_lowest_of_the_charges_tried_somewhere_in_the_gap": 6, "sites_by_unpaired_electrons": {"1": 6}, "sites_by_element_with_most_spin": {"O": 6}, "the_guests_spin_and_bonds_are_of": "the 4 of these sites with no carrier elsewhere", "spin_on_the_added_Ge_where_the_state_has_unpaired_electrons": {"mean": -0.01, "standard_deviation": 0.0, "sites": 4}, "bonds_of_the_added_Ge": {"O": {"mean_number": 4.5, "mean_length_angstrom": 1.8}}, "formation_energy_in_r2scan_ev": {"mean": 6.11, "standard_deviation": 0.25, "sites": 6}}, {"charge": "−1", "sites_where_it_is_the_lowest_of_the_charges_tried_somewhere_in_the_gap": 6, "sites_by_unpaired_electrons": {"0": 6}, "bonds_of_the_added_Ge": {"O": {"mean_number": 4.3, "mean_length_angstrom": 1.78}}, "formation_energy_in_r2scan_ev": {"mean": 6.47, "standard_deviation": 0.19, "sites": 6}}, {"charge": "−2", "sites_by_where_its_carriers_lie": {"some trapped elsewhere in the film": 6}, "sites_where_it_is_the_lowest_of_the_charges_tried_somewhere_in_the_gap": 4, "sites_by_unpaired_electrons": {"1": 6}, "sites_by_element_with_most_spin": {"Nb": 6}, "spin_on_the_added_Ge_where_the_state_has_unpaired_electrons": {"mean": 0.0, "standard_deviation": 0.0, "sites": 6}, "bonds_of_the_added_Ge": {"O": {"mean_number": 4.3, "mean_length_angstrom": 1.78}}, "formation_energy_in_r2scan_ev": {"mean": 9.64, "standard_deviation": 0.18, "sites": 6}}, {"charge": "−3", "sites_by_where_its_carriers_lie": {"on or beside the defect": 5, "some trapped elsewhere in the film": 1}, "sites_where_it_is_the_lowest_of_the_charges_tried_somewhere_in_the_gap": 6, "sites_by_unpaired_electrons": {"0": 5, "2": 1}, "sites_by_element_with_most_spin": {"Nb": 1}, "the_guests_spin_and_bonds_are_of": "the 5 of these sites with no carrier elsewhere", "bonds_of_the_added_Ge": {"O": {"mean_number": 2.8, "mean_length_angstrom": 1.93}, "Nb": {"mean_number": 0.2, "mean_length_angstrom": 3.1}}, "formation_energy_in_r2scan_ev": {"mean": 12.67, "standard_deviation": 0.65, "sites": 6}}], "film": {"cells": 6, "atoms_in_a_cell": {"Nb": 30, "O": 75}, "atoms_of_all_its_cells_by_number_of_bonds_in_r2scan": {"Nb": {"4": 2, "5": 55, "6": 112, "7": 11}, "O": {"1": 3, "2": 316, "3": 127, "4": 4}}, "density_in_r2scan_rvv10_g_per_cm3": 4.32, "static_dielectric_constant_in_r2scan": 28.46, "electronic_dielectric_constant_in_r2scan": 4.97, "gap_in_hse06_ev": 4.31, "gap_in_r2scan_ev": 3.21, "cells_found_to_trap_one_hole_stably_with_nothing_added_in_hse06": "6 of 6", "level_of_that_hole_above_valence_edge_in_hse06_ev": {"mean": 1.13, "standard_deviation": 0.15, "sites": 6}, "cells_found_to_trap_one_electron_stably_with_nothing_added_in_hse06": "6 of 6", "level_of_that_electron_above_valence_edge_in_hse06_ev": {"mean": 3.94, "standard_deviation": 0.12, "sites": 6}}, "notes_on_the_results": {"warnings": ["A later check found that this learned potential's quench tends to leave Nb₂O₅ too open. We haven't tested how that affects the defects."]}, "run_times": ["a batch of r²SCAN relaxations in our DFT code, 118 runs (105 atoms): 14 to 895 s each on 16 vCPUs (AMD EPYC, Intel Xeon).", "a batch of HSE06 relaxations in our DFT code, 46 runs (105 atoms): 57 to 1,337 s each on 16 vCPUs (AMD EPYC).", "a batch of HSE06 single points in our DFT code, 6 runs (105 atoms): 42 to 123 s each on 16 vCPUs (AMD EPYC)."]}